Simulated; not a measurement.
{"series": "Mn through openings in monolayer 1H-NbS₂", "what_changes": "the opening", "about": "These values are gathered from the members' own records, and the series may have further members that aren't given here. A pair of members is compared in the methods that have both. The methods disagree on it if two put it in opposite orders, each by more than any stated margin, and it's otherwise too close to tell if one is within that margin. Signs are counted likewise. A percentage is null where the mean size is within the margin. Agreement between methods doesn't show that they're right.", "quantities": [{"quantity": "the barrier for one neutral atom to pass through, from where it lands on the upper face (0 where it falls into the opening; a low one can hide a deep trap, as it leaves out the energy to get away), in eV", "methods_and_checks": ["Plane-wave PAW DFT in our DFT code, on a neutral, free-standing sheet. r²SCAN+rVV10 (in TaS₂ and NbS₂, rev-vdW-DF2) relaxed the minima and paths, which the learned potential PET-MAD-S 1.6 proposed, and the other functionals are single points at its structures. The barriers are unchecked, as we found no measured one for a metal's passage through a known opening. Against related measurements, mostly on supported sheets or bulk crystals, r²SCAN+rVV10 missed two of our marks. Taking a top under the free atom's energy plus 0.3 eV as passable, it gave 4 of 5 reported outcomes (3 of them inferred with DFT's help), but not the only one that was blocked, Au at bilayer silica. For K on graphene it gave a binding 46% (0.46 eV) stronger, and a height just over 7% lower, than those on graphite, against marks of 25% and 7%. It met our marks on 6 bond lengths in graphene's holes (1.2% off on average; 4 are EXAFS fits of N-doped carbon powders) and on adatoms' sites and magnetism (5 of 6 right, but not Co's site). The search can miss a lower path or minimum. A second one, with other random starts and twice the effort, moved 5 of 58 random cases' barriers by over 0.1 eV: one down by 0.4 eV (53%), and four up by 8 to 14%. Another learned potential led DFT to a barrier over 0.1 eV lower in 2 of 27 (by 4 to 5%), and to such a deeper minimum in 1 of 28 (by 7% of its binding). Cells about twice as large moved 10 barriers by 0.05 eV on average (1.5% of their mean, but 45% of the smallest), and their binding energies by up to 7%, though the cases that depend most on the k-mesh weren't among them. In 4 cases VASP, on the same structures, differed by up to 0.02 eV in the barrier (at most 8%) and up to 0.13 eV in the binding energy (29% of that one)."], "members": [{"member": "no defect", "note": "In rev-vdW-DF2 the cell's moment is 4 μB at the upper landing and 0 at the top, so the barrier assumes that the spin changes freely on the way.", "rev-vdW-DF2": 2.85, "r²SCAN+rVV10": 3.98, "RPBE": 3.25}, {"member": "one S vacancy in the upper face", "note": "In rev-vdW-DF2 the cell's moment is 4 μB at the upper landing and 1 at the top, so the barrier assumes that the spin changes freely on the way.", "rev-vdW-DF2": 1.71, "r²SCAN+rVV10": 2.48, "RPBE": 1.72}, {"member": "two S vacancies, one in each face and as close as they can be", "note": "In rev-vdW-DF2 the cell's moment is 4 μB at the upper landing and 2 at the top, so the barrier assumes that the spin changes freely on the way.", "rev-vdW-DF2": 1.8, "r²SCAN+rVV10": 2.65, "RPBE": 2.17}], "agreement": {"margin": 0.1, "all methods": {"on_each_member's_sign": {"agree": 3, "disagree": 0}, "on_each_pair's_order": {"agree": 2, "disagree": 0, "too_close_to_tell": 1}}, "r²SCAN+rVV10 against rev-vdW-DF2": {"on_each_member's_sign": {"agree": 3, "disagree": 0}, "on_each_pair's_order": {"agree": 2, "disagree": 0, "too_close_to_tell": 1}, "mean_difference": 0.917, "mean_absolute_difference_as_percent_of_the_mean_size": 43.2, "mean_absolute_difference_in_changes_between_members_as_percent_of_their_mean_size": 31.6}, "RPBE against rev-vdW-DF2": {"on_each_member's_sign": {"agree": 3, "disagree": 0}, "on_each_pair's_order": {"agree": 2, "disagree": 0, "too_close_to_tell": 1}, "mean_difference": 0.26, "mean_absolute_difference_as_percent_of_the_mean_size": 12.3, "mean_absolute_difference_in_changes_between_members_as_percent_of_their_mean_size": 34.2}}}, {"quantity": "the atom's binding energy in the deepest minimum that was found at the opening with the sheet's atoms in their places, from the free atom (positive where it binds), in eV", "methods_and_checks": ["Plane-wave PAW DFT in our DFT code, on a neutral, free-standing sheet. r²SCAN+rVV10 (in TaS₂ and NbS₂, rev-vdW-DF2) relaxed the minima and paths, which the learned potential PET-MAD-S 1.6 proposed, and the other functionals are single points at its structures. The barriers are unchecked, as we found no measured one for a metal's passage through a known opening. Against related measurements, mostly on supported sheets or bulk crystals, r²SCAN+rVV10 missed two of our marks. Taking a top under the free atom's energy plus 0.3 eV as passable, it gave 4 of 5 reported outcomes (3 of them inferred with DFT's help), but not the only one that was blocked, Au at bilayer silica. For K on graphene it gave a binding 46% (0.46 eV) stronger, and a height just over 7% lower, than those on graphite, against marks of 25% and 7%. It met our marks on 6 bond lengths in graphene's holes (1.2% off on average; 4 are EXAFS fits of N-doped carbon powders) and on adatoms' sites and magnetism (5 of 6 right, but not Co's site). The search can miss a lower path or minimum. A second one, with other random starts and twice the effort, moved 5 of 58 random cases' barriers by over 0.1 eV: one down by 0.4 eV (53%), and four up by 8 to 14%. Another learned potential led DFT to a barrier over 0.1 eV lower in 2 of 27 (by 4 to 5%), and to such a deeper minimum in 1 of 28 (by 7% of its binding). Cells about twice as large moved 10 barriers by 0.05 eV on average (1.5% of their mean, but 45% of the smallest), and their binding energies by up to 7%, though the cases that depend most on the k-mesh weren't among them. In 4 cases VASP, on the same structures, differed by up to 0.02 eV in the barrier (at most 8%) and up to 0.13 eV in the binding energy (29% of that one)."], "members": [{"member": "no defect", "rev-vdW-DF2": 4.01, "r²SCAN+rVV10": 3.72, "RPBE": 3.39}, {"member": "one S vacancy in the upper face", "rev-vdW-DF2": 3.54, "r²SCAN+rVV10": 3.45, "RPBE": 2.96}, {"member": "two S vacancies, one in each face and as close as they can be", "rev-vdW-DF2": 3.56, "r²SCAN+rVV10": 3.69, "RPBE": 3.02}], "agreement": {"margin": 0.1, "all methods": {"on_each_member's_sign": {"agree": 3, "disagree": 0}, "on_each_pair's_order": {"agree": 1, "disagree": 0, "too_close_to_tell": 2}}, "r²SCAN+rVV10 against rev-vdW-DF2": {"on_each_member's_sign": {"agree": 3, "disagree": 0}, "on_each_pair's_order": {"agree": 1, "disagree": 0, "too_close_to_tell": 2}, "mean_difference": -0.0833, "mean_absolute_difference_as_percent_of_the_mean_size": 4.6, "mean_absolute_difference_in_changes_between_members_as_percent_of_their_mean_size": 89.4}, "RPBE against rev-vdW-DF2": {"on_each_member's_sign": {"agree": 3, "disagree": 0}, "on_each_pair's_order": {"agree": 2, "disagree": 0, "too_close_to_tell": 1}, "mean_difference": -0.58, "mean_absolute_difference_as_percent_of_the_mean_size": 15.7, "mean_absolute_difference_in_changes_between_members_as_percent_of_their_mean_size": 17.0}}}]}